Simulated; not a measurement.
{"formula": "CaMnOSe", "space_group": "Pnma", "property": "band gap", "method": {"name": "HSE06, without phonons or spin–orbit coupling", "program": "dft", "known_error": "In our tests on 44 magnetic insulators of 3d metals, HSE06 missed the measured gap, mostly an edge of absorption, by 0.7 eV on average, and was usually too wide."}, "notes": ["Whether the gap is direct is judged in the zone of the magnetic cell, which is twice as large as the crystal's primitive cell and folds its bands.", "Excitations within a partly filled d shell can absorb light far below this gap.", "The remaining notes are on the crystal's structure and ground state.", "r²SCAN can choose the wrong magnetic order, or give one to a crystal that really has none."], "values": {"band_gap_eV": 3.24, "gap_type": "direct", "least_direct_gap_eV": 3.24}, "structure": {"cell": {"a": 5.948, "b": 3.881, "c": 13.531}, "sites": [["Ca", "4c", 0.2455, 0.25, 0.0872], ["Mn", "4c", 0.1339, 0.25, 0.7996], ["O", "4c", 0.3047, 0.25, 0.6763], ["Se", "4c", 0.2407, 0.25, 0.4121]], "relaxed_in": "r²SCAN", "starting_structure": "a calculated one from the Open Quantum Materials Database"}, "ground_state": {"method": "r²SCAN", "program": "dft", "energy_above_hull_meV_per_atom": 0, "band_gap_eV": 2.46, "magnetic_order": "antiferromagnetic"}, "run_times": {"this_property": ["HSE06 single point with band energies (32 atoms, 16 k-points, bands at 5 k-points, spin-polarised): 90 s on 32 vCPUs (AMD EPYC)."]}}